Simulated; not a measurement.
{"formula": "Ca2Pt3ZnAl4", "space_group": "P-4m2", "property": "relaxed structure and formation energy", "method": {"name": "r²SCAN", "program": "our DFT code", "known_error": "On alloys and other crystals with few anions or none in our tests, it missed measured formation enthalpies by 0.05 eV per atom and volumes by 1.5% on average. Its competing phases and elements may have used any of our builds. Put on one zero, their energies agreed within 0.13 meV per atom in nine of ten, but about one magnetic run in fifty ended in another state."}, "notes": ["A learned potential took the relaxation's first steps, and DFT finished it. No distortion of lower symmetry was looked for, except any that an order of spins or orbitals brings, so the crystal may be unstable against one.", "The values with spin–orbit coupling rest on a further run, with no atom moved. All the others leave it out. In our tests on six compounds, our DFT code and VASP differed by 0.01 eV per atom on average in the coupling's effect on the formation energy.", "The hull is built from a list of measured and predicted phases of these elements, in the same method. Most of those were relaxed by a learned potential and then loosely by DFT, which in a few left the potential's cell as it was.", "In our tests the cohesive energies of 22 transition metals missed by 0.4 eV per atom on average, and a compound carries its elements' errors in proportion.", "The states at the Fermi level are averaged over about 0.1 eV.", "A label such as Pt1 counts that element's sites, in the structure's order.", "The formation energy is relative to fcc Ca, fcc Pt, hcp Zn and fcc Al.", "Our list of phases has no other structure of this formula, so none was compared."], "structure": {"cell": {"a": 4.2, "c": 10.621}, "sites": [["Ca", "2g", 0, 0.5, 0.2496], ["Pt", "1a", 0, 0, 0], ["Pt", "2g", 0, 0.5, 0.6324], ["Zn", "1b", 0.5, 0.5, 0], ["Al", "1c", 0.5, 0.5, 0.5], ["Al", "1d", 0, 0, 0.5], ["Al", "2g", 0, 0.5, 0.8674]], "relaxed_in": "r²SCAN", "before_relaxation": {"source": "a calculated one from the Alexandria database", "space_group": "P-4m2", "cell": {"a": 4.241, "c": 10.636}, "sites": [["Ca", "2g", 0, 0.5, 0.2496], ["Pt", "1a", 0, 0, 0], ["Pt", "2g", 0, 0.5, 0.6315], ["Zn", "1b", 0.5, 0.5, 0], ["Al", "1c", 0.5, 0.5, 0.5], ["Al", "1d", 0, 0, 0.5], ["Al", "2g", 0, 0.5, 0.8666]]}}, "values": {"formation_energy_eV_per_atom": -0.916, "energy_above_hull_meV_per_atom": 34, "cohesive_energy_eV_per_atom": 4.62, "band_gap_eV": 0.0, "states_at_fermi_level_per_eV_per_atom": 0.48, "unenhanced_sommerfeld_coefficient_mJ_per_K2_per_mol_of_atoms": 1.14, "density_g_per_cm3": 7.43, "volume_Å3_per_atom": 18.73, "magnetic_order": "none", "formation_energy_with_spin_orbit_eV_per_atom": -0.903, "band_gap_with_spin_orbit_eV": 0.0, "states_at_fermi_level_with_spin_orbit_per_eV_per_atom": 0.48, "dimensions_of_bonding": 3, "is_polar": false, "nearest_neighbours_Å": {"Pt–Al": 2.5, "Zn–Al": 2.53, "Ca–Al": 3.22}, "neighbours": {"Ca": "8 Al (4 at 3.22 and 4 at 3.39 Å), 6 Pt (4 at 3.22 and 2 at 3.38 Å) and 2 Zn at 3.38 Å", "Pt1": "4 Al at 2.53 Å, 4 Zn at 2.97 Å and 4 Ca at 3.38 Å [distorted cuboctahedron]", "Pt2": "5 Al (1 at 2.50 and 4 at 2.53 Å) and 4 Ca at 3.22 Å", "Zn": "4 Al at 2.53 Å, 4 Pt at 2.97 Å and 4 Ca at 3.38 Å [distorted cuboctahedron]", "Al1 and Al2": "4 Pt at 2.53 Å, 4 Al at 2.97 Å and 4 Ca at 3.39 Å [distorted cuboctahedron]", "Al3": "3 Pt (1 at 2.50 and 2 at 2.53 Å), 2 Zn at 2.53 Å and 4 Ca at 3.22 Å"}, "lowest_mixture_of_other_formulas": [{"formula": "CaPt3Al5", "space_group": "Pnma", "share_of_atoms": 0.45, "formation_energy_eV_per_atom": -1.036, "structure_is_by_analogy": true}, {"formula": "CaPtAl", "space_group": "Pnma", "share_of_atoms": 0.33, "formation_energy_eV_per_atom": -1.034, "structure_is_from": "the Materials Project"}, {"formula": "CaZn5", "space_group": "P6/mmm", "share_of_atoms": 0.12, "formation_energy_eV_per_atom": -0.263, "structure_is_from": "the Materials Project"}, {"formula": "CaPt2Al2", "space_group": "I4/mmm", "share_of_atoms": 0.1, "formation_energy_eV_per_atom": -1.108, "structure_is_from": "OQMD"}], "energy_above_that_mixture_meV_per_atom": 34}, "notes_on_the_results": {"notes": ["No lower state came from starting with parallel spins."]}, "run_times": {"relaxation_and_ground_state": ["The learned potential PET-MAD, first guess at the structure, which DFT may not use (10 atoms): 13 s on 4 vCPUs (AMD EPYC).", "Our DFT code, r²SCAN single point, 5 runs (10 atoms): from 10 s (196 k-points, light settings) to 22 s (486 k-points) on 4 vCPUs (AMD EPYC), summing to 88 s.", "Our DFT code, r²SCAN relaxation (10 atoms, 196 k-points, 6 steps): 32 s on 4 vCPUs (AMD EPYC).", "Our DFT code, r²SCAN relaxation (10 atoms, 486 k-points, 5 steps): 15 s on 16 vCPUs (AMD EPYC).", "Our DFT code, r²SCAN single point with band energies (10 atoms, 256 k-points, bands at 126 k-points): 13 s on 16 vCPUs (AMD EPYC).", "Our DFT code, r²SCAN single point with density of states (10 atoms, 147 k-points, 1,176-point k-mesh for the density of states): 19 s on 4 vCPUs (AMD EPYC).", "Our DFT code, r²SCAN+SOC single point with density of states (10 atoms, 147 k-points, 1,176-point k-mesh for the density of states): 35 s on 16 vCPUs (AMD EPYC).", "Together these used 27 vCPU-minutes."]}}